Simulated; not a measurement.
{"formula": "BaYCuFeO5", "space_group": "P4mm", "property": "surface energy and band edges", "of": {"face": "(1 0 2)", "terminations": ["O, with O at 0.62 Å and YFe at 1.01 Å beneath it as cut", "O, with O at 0.30 Å and O at 0.93 Å beneath it as cut"]}, "method": {"name": "r²SCAN+U (U = 2.5 eV on Fe) on a slab", "program": "dft"}, "notes": ["Those differ slightly, which adds to the error of any difference between the runs, and can by itself fail a check.", "The slab's two sides differ, so its energy and stress are their means, and any pair of numbers is in the order of the terminations.", "With a U, the d or f electrons at a face may have several states, and no other was sought.", "The slab is bare and stoichiometric. A learned potential (PET-OMat) chose its cut.", "The remaining notes are on the crystal's structure and ground state.", "r²SCAN+U can choose the wrong magnetic order, or give one to a crystal that really has none."], "caution": "Some of these results are doubtful; see the notes after them.", "values": {"mean_surface_energy_J_per_m2": null, "ionisation_energy_eV": null, "electron_affinity_eV": null}, "structure": {"cell": {"a": 3.859, "c": 7.779}, "sites": [["Ba", "1a", 0, 0, 0], ["Y", "1a", 0, 0, 0.4674], ["Cu", "1b", 0.5, 0.5, 0.2576], ["Fe", "1b", 0.5, 0.5, 0.7111], ["O", "1b", 0.5, 0.5, 0.949], ["O", "2c", 0.5, 0, 0.2803], ["O", "2c", 0.5, 0, 0.644]], "relaxed_in": "r²SCAN+U (U = 2.5 eV on Fe)", "starting_structure": "a calculated one from the Materials Project", "slab": {"atoms": 108, "thickness_A": 16.4, "surface_cell": {"a": 7.72, "b": 11.62, "gamma": 70.6}}}, "ground_state": {"method": "r²SCAN+U", "program": "dft", "energy_above_hull_meV_per_atom": 0, "magnetic_order": "antiferromagnetic"}, "notes_on_the_results": {"notes": ["As cut, the slab seems to have an electric field inside, from a polar cut or from charge that passes between its sides, and it wasn't relaxed. Another termination of this face needn't have one. Such a field tilts a slab's levels, and makes its energy depend on its thickness. So its figures are unreliable, and none is given as a value.", "The cut breaks 11.8 Ba–O (2.76 to 2.91 Å), 4.7 Cu–O (1.94 to 2.40 Å), 4.7 Y–O (2.37 to 2.42 Å) and 2.4 Fe–O (2.00 Å) bonds per nm², besides 7.1 Ba–O (3.38 Å) contacts, for the two new faces together.", "The remaining notes are on the crystal's structure and ground state.", "The crystal has moments on Cu, which has no U, and in our tests on such compounds the gap in r²SCAN+U was typically a third of HSE06's."], "on_the_method": {"known_error": "None applies, since it gives no value."}}, "run_times": {"this_property": ["The learned potential PET-OMat, first guess at the structure, which DFT may not use (18 atoms): 12 s on 4 vCPUs (AMD EPYC).", "The learned potential PET-OMat, screening and relaxations of candidate slabs, 6 runs: from 53 s (at most 96 atoms, 1 face) to 3.3 min (at most 200 atoms, 4 faces) on 16 vCPUs, summing to 11 min.", "r²SCAN+U single point, 14 runs (spin-polarised): from 72 s (18 atoms, 208 k-points) to 24 min (144 atoms, 12 k-points, cell with vacuum) on 16 vCPUs, summing to 1.7 h.", "r²SCAN+U single point, 4 runs (spin-polarised, cell with vacuum): from 10 min (108 atoms, 49 k-points) to 41 min (144 atoms, 28 k-points) on 32 vCPUs (AMD EPYC), summing to 91 min.", "r²SCAN+U single point, 3 runs (18 atoms, spin-polarised): from 1.7 min (144 k-points) to 3.0 min (160 k-points) on 4 vCPUs (AMD EPYC), summing to 7.3 min.", "r²SCAN+U relaxation in a fixed cell, 3 runs (spin-polarised, cell with vacuum): from 5.7 min (90 atoms, 6 k-points, 7 steps) to 21 min (144 atoms, 15 k-points, 7 steps) on 16 vCPUs (AMD EPYC), summing to 35 min.", "HSE06 single point with band energies (18 atoms, 32 k-points, bands at 2 k-points, spin-polarised): 81 s on 16 vCPUs (AMD EPYC).", "r²SCAN+U single point with band energies, 2 runs (18 atoms, bands at 1 k-point, spin-polarised): 30 s (32 k-points) and 67 s (147 k-points) on 4 vCPUs (AMD EPYC).", "HSE06 single point, with its SCF unconverged (90 atoms, 6 k-points, spin-polarised, cell with vacuum): 54 min on 32 vCPUs (Intel Xeon).", "HSE06 single point (90 atoms, 6 k-points, spin-polarised, cell with vacuum): 6.3 h on 32 vCPUs (Intel Xeon).", "r²SCAN+U single point, 2 runs (spin-polarised, cell with vacuum): 59 min (90 atoms, 49 k-points) and 61 min (144 atoms, 12 k-points) on 32 vCPUs.", "r²SCAN+U single point, 2 runs (spin-polarised, cell with vacuum): 19 min (90 atoms, 16 k-points) and 37 min (54 atoms, 100 k-points) on 16 vCPUs (AMD EPYC).", "Together these used 399 vCPU-hours.", "These runs were for 6 cuts of its faces together."]}}